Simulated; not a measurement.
{"reaction": "ZnH(NMe2) → Zn + HNMe2", "what": "Reductive elimination of H–NMe2 from (dimethylamido)hydridozinc, in the gas", "ligands": {"NMe2": "dimethylamido"}, "about": "Each species is calculated as one uncharged molecule in vacuum, in its lowest form found, whatever its form in a real solid, liquid or vapour. Molecules are chosen to fill series, and some have never been made.", "series": ["Reductive elimination of H–NMe2 from MH(NMe2), in the gas", "Reductive elimination of H–X from ZnHX, in the gas"], "method": {"program": "The DFT code, in Gaussian basis sets, with all electrons and scalar relativity (X2C).", "structures": "Shapes, conformers and spins were searched with the learned potential OrbMol-v2. The lowest few of each spin were then relaxed in PBE0-D3(BJ), which also gave the harmonic vibrations. That used x2c-TZVPPall on C and H, and the energies' basis on other atoms.", "energies": "Single points on those structures, each with a search for lower electronic states, in x2c-TZVPPall (quadruple zeta from K on) with added diffuse functions, and with no counterpoise correction. Open shells are unrestricted, and so is a singlet where that lowers it. Each species has the spin that is lowest in ωB97M-V, which is the main method. ωB97M(2) is a double hybrid.", "CCSD(T)": "On restricted Hartree–Fock orbitals, in x2c-TZVPPall, plus MP2's change on going to x2c-QZVPPall with added diffuse functions. Hf to Hg instead have cc-pwCVTZ-PP and cc-pwCVQZ-PP, with core potentials. The valence is correlated, with any shells just under it, and the rest is frozen. It isn't extrapolated to a complete basis.", "thermal_terms": "An ideal gas at 1 bar, of rigid rotors with PBE0-D3(BJ)'s unscaled harmonic vibrations. The entropy of modes under about 100 cm⁻¹ is damped by Grimme's formula. Only one conformer counts, so entropies and free energies of floppy molecules are rough. All the methods share these terms, and the spin–orbit shift.", "charges_and_bond_orders": "Intrinsic charges and spin populations come from the DFT code's own form of intrinsic atomic orbitals, and bond orders are Wiberg–Mayer indices in similar orbitals.", "spin_orbit_coupling": "Only degenerate radicals' first-order lowering is counted, from their PBE0 orbitals, or for a free atom from the DFT code's built-in PBE atom."}, "check_against_measurements": "This reaction counts as unchecked, as the check had too few cases like it. On 16 measured enthalpies of reductive elimination (of H2, CH4, SiH4 or a halogen, mostly from groups 13 and 14), ωB97M-V is off by a mean of 11 kJ/mol (3.7%), and passes the marks that were set beforehand.", "check_of_the_search": "Of 139 random reactions that were searched again, with 2.5 times the effort and other random starts, 0 of 263 species and 2 of 32 saddles came out over 4 kJ/mol lower. The largest fall in a barrier was 41 kJ/mol (13%). The reaction enthalpies moved by a mean of 0.1 kJ/mol (0.04%). That leaves out 1 whose repeat hadn't ended.", "doubts": ["Some of these results are doubtful; see the notes after them."], "products_less_reactants": {"enthalpy_at_298_K_kJ_per_mol": {"ωB97M-V": -6.8, "PBE0-D3(BJ)": -6.0, "r²SCAN-D4": 15.4, "ωB97M(2)": 0.6, "CCSD(T)": 7.6}, "agreement": "The 5 values disagree on its sign. They span 22 kJ/mol, or 326% of ωB97M-V's.", "its_parts_kJ_per_mol": {"ωB97M-V electronic energy": -20.7, "spin–orbit shift": 0.0, "PBE0-D3(BJ) zero-point energy": 12.8, "heating to 298 K": 1.1}, "PBE0-D3(BJ)_entropy_at_298_K_J_per_mol_K": 110, "ωB97M-V_Gibbs_energy_at_1_bar_kJ_per_mol": {"298 K": -39, "500 K": -62, "700 K": -83}, "D3(BJ)_dispersion's_part_of_PBE0's_value_kJ_per_mol": 5.8}, "barrier": {"path": "One step, in the reactant's spin, in which a hydrogen moves from the centre to the ligand, which leaves. No other mechanism was searched, and one may be faster.", "search": "It's the lowest found in 16 tries with the learned potential OrbMol-v2, refined in PBE0-D3(BJ). It was followed downhill to both sides in PBE0-D3(BJ) too.", "check_against_measurements": "This reaction counts as unchecked, as the check had too few cases like it. A check on 9 measured activation energies (of β-hydride elimination from alkyls of B, Al and Ga, and of the decay of SiH4, Si2H6 and GeH4) missed its marks, as only 5 gave a saddle in PBE0. With ωB97M-V added for such saddles, 9 of the same cases give one, and ωB97M-V is off by a mean of 10 kJ/mol (6.3%), and most on Si2H6, whose saddle lies under its products. Its changes between like molecules are 83% off, and too few are clear for a verdict.", "from_the_separate_reactants_to_the_saddle_without_tunnelling": {"enthalpy_at_298_K_kJ_per_mol": {"ωB97M-V": 252.5, "PBE0-D3(BJ)": 229.7, "r²SCAN-D4": 218.4, "ωB97M(2)": 253.9, "CCSD(T)": 228.8}, "agreement": "The 5 values agree on its sign. They span 35 kJ/mol, or 14% of ωB97M-V's.", "its_parts_kJ_per_mol": {"ωB97M-V electronic energy": 260.7, "spin–orbit shift": 0.0, "PBE0-D3(BJ) zero-point energy": -7.7, "heating to 298 K": -0.5}, "PBE0-D3(BJ)_entropy_at_298_K_J_per_mol_K": 4, "ωB97M-V_Gibbs_energy_at_1_bar_kJ_per_mol": {"298 K": 251, "500 K": 250, "700 K": 250}, "D3(BJ)_dispersion's_part_of_PBE0's_value_kJ_per_mol": -0.7}, "saddle_in_PBE0-D3(BJ)": {"imaginary_wavenumber_cm⁻¹": 1069, "breaking": [{"bond": "Zn–H", "length_Å": 1.625, "order": 0.49}, {"bond": "Zn–N", "length_Å": 2.021, "order": 0.33}], "forming": [{"bond": "N–H", "length_Å": 1.816, "order": 0.4}], "moving_hydrogen's_intrinsic_charge_e": -0.22, "centre's_intrinsic_charge_e": 0.67, "atoms_Å": "Zn 0.000 0.000 0.000; H 1.314 0.829 -0.479; C -0.359 2.233 -2.053; N -0.140 1.900 -0.673; C -0.060 3.048 0.185; H -0.254 1.339 -2.676; H 0.347 2.993 -2.411; H -1.371 2.631 -2.209; H -1.038 3.540 0.282; H 0.644 3.799 -0.195; H 0.261 2.746 1.187"}}, "rates": {"method": "Transition-state theory for this one path, with no tunnelling or recrossing. It's capped where the step or its reverse would outrun the collisions of hard spheres 5 Å across. It's the forward rate alone, in the high-pressure limit, so a small molecule at a reactor's pressure can be far slower, and a surface far faster. The rates aren't checked against measurements, and an error of 10 kJ/mol changes one 8-fold at 300 °C. The methods share their entropies, whose error can be tenfold too, and isn't in the spread.", "200 °C": {"log10_of_the_rate_per_s": {"ωB97M-V": -14.7, "PBE0-D3(BJ)": -12.1, "r²SCAN-D4": -10.9, "ωB97M(2)": -14.8, "CCSD(T)": -12.0}, "spread_across_methods_in_powers_of_ten": 3.9, "in_ωB97M-V": {"set_by": "the saddle", "ΔH_kJ_per_mol": 252, "log10_of_the_prefactor_of_exp(−ΔH/RT)_per_s": 13.1}}, "300 °C": {"log10_of_the_rate_per_s": {"ωB97M-V": -9.7, "PBE0-D3(BJ)": -7.6, "r²SCAN-D4": -6.6, "ωB97M(2)": -9.9, "CCSD(T)": -7.6}, "spread_across_methods_in_powers_of_ten": 3.2, "in_ωB97M-V": {"set_by": "the saddle", "ΔH_kJ_per_mol": 252, "log10_of_the_prefactor_of_exp(−ΔH/RT)_per_s": 13.2}}, "400 °C": {"log10_of_the_rate_per_s": {"ωB97M-V": -6.3, "PBE0-D3(BJ)": -4.5, "r²SCAN-D4": -3.6, "ωB97M(2)": -6.4, "CCSD(T)": -4.4}, "spread_across_methods_in_powers_of_ten": 2.8, "in_ωB97M-V": {"set_by": "the saddle", "ΔH_kJ_per_mol": 251, "log10_of_the_prefactor_of_exp(−ΔH/RT)_per_s": 13.2}}}, "species": [{"species": "ZnH(NMe2)", "name": "(dimethylamido)hydridozinc", "formula": "C2H7NZn", "spin": "singlet", "starts_relaxed": {"by the learned potential": 24, "by DFT, until clearly higher": 1}, "in_PBE0-D3(BJ)": {"bonds_to_the_centre": [{"ligand": "H", "count": 1, "distances_Å": {"Zn–H": 1.502}, "bond_order": 0.64, "relaxed_force_constant_N_per_m": 239, "ligand's_intrinsic_charge_e": -0.46}, {"ligand": "NMe2", "count": 1, "distances_Å": {"Zn–N": 1.802}, "bond_order": 0.44, "relaxed_force_constant_N_per_m": 354, "ligand's_intrinsic_charge_e": -0.71}], "angles_degrees": {"H–Zn–N": [180]}, "centre's_charge_e": {"intrinsic": 1.17, "Bader": 0.87}, "dipole_moment_D": 0.22, "highest_filled_level_eV": -5.73, "orbital_gap_eV": 5.27, "zero_point_energy_kJ_per_mol": 230.2, "entropy_at_298_K_J_per_mol_K": 323, "strongest_harmonic_infrared_bands_[cm⁻¹,km/mol]": [[1018, 88], [1239, 71], [2022, 111], [2953, 256], [2975, 133]], "atoms_Å": "Zn 0.000 0.000 0.000; H 0.583 -1.320 0.418; C -1.172 1.873 -1.823; N -0.698 1.585 -0.497; C -0.848 2.706 0.391; H -1.054 1.011 -2.485; H -0.628 2.714 -2.281; H -2.240 2.143 -1.828; H -1.901 3.014 0.488; H -0.289 3.587 0.040; H -0.486 2.471 1.395"}}, {"species": "Zn", "name": "zinc atom", "formula": "Zn", "spin": "singlet", "spins_tried": ["singlet", "triplet"], "in_PBE0-D3(BJ)": {"dipole_moment_D": 0.0, "highest_filled_level_eV": -6.69, "orbital_gap_eV": 6.14, "zero_point_energy_kJ_per_mol": 0.0, "entropy_at_298_K_J_per_mol_K": 161, "atoms_Å": "Zn 0.000 0.000 0.000"}}, {"species": "HNMe2", "name": "dimethylamine", "formula": "C2H7N", "smiles": "CNC", "spin": "singlet"}], "notes_on_the_results": {"doubts": ["In ωB97M-V, the saddle is a mixture of spins (⟨S²⟩ is 0.26, against 0.00 for a pure singlet), and its energy isn't corrected for that."]}, "run_times": ["search over shapes, conformers and spins, with the learned potential OrbMol-v2, 2 runs (10 to 11 atoms): 16 to 30 s each on 4 vCPUs (AMD EPYC, Intel Xeon).", "PBE0-D3(BJ) relaxations and vibrations, in the DFT code, 3 runs (1 to 11 atoms): 7 to 109 s each on 4 vCPUs (AMD EPYC).", "single points in four functionals, with PBE0's charges and bond orders, in the DFT code, 4 runs (1 to 11 atoms): 11 to 127 s each on 4 vCPUs (AMD EPYC).", "CCSD(T) in a triple-zeta basis, and MP2 in a quadruple-zeta one, in the DFT code, 2 runs (11 atoms): 41 to 54 s each on 16 vCPUs (AMD EPYC, Intel Xeon).", "CCSD(T) in a triple-zeta basis, and MP2 in a quadruple-zeta one, in the DFT code (1 atoms): 3 s on 4 vCPUs (AMD EPYC).", "CCSD(T) in a triple-zeta basis, and MP2 in a quadruple-zeta one, in the DFT code (10 atoms): 11 s on 8 vCPUs (AMD EPYC).", "search for the saddle point, with the learned potential OrbMol-v2 (11 atoms): 114 s on 4 vCPUs (AMD EPYC).", "PBE0-D3(BJ) saddle search and vibrations, in the DFT code (11 atoms): 398 s on 4 vCPUs (AMD EPYC)."]}